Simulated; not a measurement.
{"formula": "Co3OF5", "space_group": "P-1", "property": "Bader charges", "method": {"name": "r²SCAN+U (U = 2.3 eV on Co), with Bader's analysis of the density", "program": "our DFT code", "known_error": "In our tests on over 100 crystals, our DFT code's and VASP's mean charges of an element differed by 0.01 e in the median, and by about 0.3 e at most, in perchlorates, where our DFT code's match a calculation with all the electrons."}, "notes": ["Sites are numbered by element in the order of the structure's list, and are given only where an element's atoms differ by 0.05 e or more.", "A Bader charge is not an oxidation state: in a salt it's usually smaller, and in an alloy it also counts how the atoms share the space.", "Our own script averages the atoms' charges, and gives any maximum of the density on a bond between two like atoms of a non-metal or metalloid to those atoms.", "The remaining notes are on the crystal's structure and ground state.", "In our tests on five chlorides and bromides, the gap in r²SCAN with a U was up to 1.5 eV too narrow. We have tested no fluoride, whose gap may be several eV too narrow.", "r²SCAN+U can choose the wrong magnetic order, or give one to a crystal that really has none."], "structure": {"cell": {"a": 4.669, "b": 5.596, "c": 7.786, "alpha": 87.65, "beta": 88.68, "gamma": 88.23}, "sites": [["Co", "1a", 0, 0, 0], ["Co", "1e", 0.5, 0.5, 0], ["Co", "2i", 0.0124, 0.3242, 0.6639], ["Co", "2i", 0.4706, 0.8538, 0.6782], ["O", "2i", 0.2045, 0.0337, 0.7697], ["F", "2i", 0.1958, 0.6992, 0.103], ["F", "2i", 0.2098, 0.3617, 0.4268], ["F", "2i", 0.3016, 0.2036, 0.1066], ["F", "2i", 0.3077, 0.5388, 0.7621], ["F", "2i", 0.307, 0.8685, 0.4364]], "relaxed_in": "r²SCAN+U (U = 2.3 eV on Co)", "starting_structure": "a calculated one from the Materials Project"}, "values": {"mean_charges_e": {"Co": 1.63, "O": -1.04, "F": -0.77}, "charges_of_unlike_sites_e": {"Co1": 1.55, "Co2": 1.56, "Co3": 1.55, "Co4": 1.78}, "mean_basin_volumes_Å3": {"Co": 8.8, "O": 13.1, "F": 12.4}}, "ground_state": {"method": "r²SCAN+U", "program": "our DFT code", "energy_above_hull_meV_per_atom": 49, "magnetic_order": "ferrimagnetic"}, "notes_on_the_results": {"notes": ["The remaining notes are on the crystal's structure and ground state.", "Another structure of this formula, one from the Materials Project in space group Pmn2_1, lies 6 meV per atom below the crystal."]}, "run_times": {"this_property": ["Our DFT code, r²SCAN+U single point with Bader charges (18 atoms, 192 k-points, spin-polarised): 68 s on 16 vCPUs (AMD EPYC)."]}}